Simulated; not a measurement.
{"formula": "CsRhAs", "space_group": "P4/nmm", "property": "Bader charges", "method": {"name": "r²SCAN+rVV10, with Bader's analysis of the density", "program": "our DFT code", "known_error": "In our tests on over 100 crystals, our DFT code's and VASP's mean charges of an element differed by 0.01 e in the median, and by about 0.3 e at most, in perchlorates, where our DFT code's match a calculation with all the electrons."}, "notes": ["A Bader charge is not an oxidation state: in a salt it's usually smaller, and in an alloy it also counts how the atoms share the space.", "Our own script averages the atoms' charges, and gives any maximum of the density on a bond between two like atoms of a non-metal or metalloid to those atoms."], "caution": "Some of these results are doubtful; see the notes after them.", "values": {"mean_charges_e": null}, "structure": {"origin_choice": 2, "cell": {"a": 4.044, "c": 11.978}, "sites": [["Cs", "2c", 0.25, 0.25, 0.2878], ["Rh", "2a", 0.75, 0.25, 0], ["As", "2c", 0.25, 0.25, 0.887]], "relaxed_in": "r²SCAN+rVV10", "starting_structure": "a calculated one from the Alexandria database"}, "ground_state": {"method": "r²SCAN+rVV10", "program": "our DFT code", "energy_above_hull_meV_per_atom": 0, "magnetic_order": "ferromagnetic", "kind_of_order_is_decided_in_this_method": false}, "notes_on_the_results": {"notes": ["A run for this analysis departs from the ground state's: a moment differs by 0.25 μB. So one of the two isn't converged, or they are in different states. For that reason its figures, which follow, don't count as the crystal's values.", "Bader charges, in e, as each element's mean: Cs +0.49, Rh −0.21 and As −0.28.", "The atoms' regions have mean volumes, in Å³, of: Cs 55.1, Rh 18.5 and As 24.3.", "The remaining notes are on the crystal's structure and ground state.", "The magnetic order is undecided, since a rougher run with opposed spins, which are slight within the atomic spheres, ended near or below parallel spins and wasn't followed up. DFT often gives a metal weak moments that the real one lacks, so this one's may not be real."]}, "run_times": {"this_property": ["Our DFT code, r²SCAN+rVV10 single point with Bader charges (6 atoms, 432 k-points, spin-polarised): 97 s on 4 vCPUs (Intel Xeon)."]}}